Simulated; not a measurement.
{"formula": "Pb3TiO5", "space_group": "P2_1", "property": "phonon spectrum", "method": {"name": "harmonic phonons by finite displacements in r²SCAN", "program": "The DFT code for the forces and phonopy 4.13 for the dynamical matrices, with our own scripts for the force constants, their interpolation and the sums", "known_error": "In our tests of r²SCAN on insulators without moments, the highest optical frequency at Γ, without any longitudinal shift, was typically 1.3% from the measured one (91 crystals) and the entropy at 298 K 1.2% (62), with nine in ten within about 6 and 4%, but one soft polar mode was 30% too low. Those tests had phonopy's usual interpolation, and not this one, which hasn't been tested against measurement. It's least sure for the softest sound waves, which it can make too stiff or too soft, and so for the displacements, above all in layers, chains or molecules."}, "notes": ["The force constants are from frozen waves at 8 distinct wavevectors, on a superlattice that is at least 10 Å across.", "The LO–TO splitting is from Born charges and ε∞ found by perturbation theory with r²SCAN.", "The optical frequencies at Γ are without the shift of the longitudinal modes.", "The sums over the modes are given whether or not the crystal survives to each temperature, and leave out anharmonicity and thermal expansion.", "An instability between the calculated wavevectors could be missed, as could a weak one to a uniform strain.", "The Debye temperature is that of a Debye spectrum with the same mean frequency, and can lie far from the usual one, which rests on the sound waves.", "Wavevectors q are in the reciprocal axes of the conventional cell.", "The vibrations are calculated without spin–orbit coupling, which can shift them with such heavy atoms.", "The remaining notes are on the crystal's structure and ground state.", "In a wide-gap oxide of Ti, V, Nb, Ta, Mo or W, the gap in r²SCAN is typically 0 to 15% below the measured edge of absorption, by our tests.", "With spin–orbit coupling a gap in r²SCAN is usually too narrow, so it needn't be nearer the real one than the gap without."], "structure": {"cell": {"a": 5.459, "b": 10.56, "c": 5.65, "beta": 93.63}, "sites": [["Pb", "2a", 0.0222, 0, 0.0096], ["Pb", "2a", 0.0091, 0.2711, 0.5024], ["Pb", "2a", 0.4727, 0.5167, 0.5488], ["Ti", "2a", 0.4714, 0.2793, 0.0465], ["O", "2a", 0.1436, 0.9558, 0.3947], ["O", "2a", 0.2014, 0.8154, 0.9011], ["O", "2a", 0.3266, 0.3598, 0.7862], ["O", "2a", 0.3191, 0.3471, 0.2959], ["O", "2a", 0.4117, 0.1117, 0.0399]], "relaxed_in": "r²SCAN", "starting_structure": "a calculated one from the Open Quantum Materials Database"}, "values": {"has_imaginary_modes": false, "highest_frequency_cm-1": 777, "optical_frequencies_at_gamma_cm-1": [29, 40, 49, 53, 54, 64, 71, 72, 76, 81, 81, 88, 97, 110, 112, 124, 127, 132, 148, 162, 167, 176, 186, 195, 205, 218, 231, 234, 244, 282, 290, 298, 319, 338, 339, 346, 359, 377, 383, 396, 397, 471, 517, 617, 617, 638, 645, 664, 747, 757, 767], "highest_longitudinal_frequency_at_gamma_cm-1": 777, "frequencies_at_zone_boundary_cm-1": {"q = (0, 1/2, 0)": [21, 21, 26, 26, 39, 39, 52, 52, 68, 68, 76, 76, 80, 80, 92, 92, 118, 118, 125, 125, 142, 142, 164, 164, 181, 181, 210, 210, 220, 220, 246, 246, 287, 287, 310, 310, 338, 338, 352, 352, 381, 381, 403, 403, 512, 512, 618, 618, 642, 642, 747, 747, 764, 764], "q = (0, 0, 1/2)": [26, 36, 44, 47, 47, 47, 55, 56, 64, 69, 71, 78, 80, 90, 97, 102, 109, 110, 120, 136, 163, 178, 182, 187, 203, 208, 219, 230, 232, 243, 252, 256, 274, 280, 306, 309, 312, 332, 353, 355, 369, 380, 398, 418, 469, 512, 624, 637, 658, 687, 695, 729, 752, 763], "q = (0, 1/2, 1/2)": [29, 29, 41, 41, 48, 48, 60, 60, 68, 68, 72, 72, 85, 85, 100, 100, 109, 109, 128, 128, 167, 167, 187, 187, 208, 208, 216, 216, 242, 242, 254, 254, 279, 279, 309, 309, 322, 322, 351, 351, 376, 376, 406, 406, 492, 492, 628, 628, 682, 682, 707, 707, 757, 757], "q = (1/2, 0, 0)": [33, 36, 41, 44, 47, 49, 51, 59, 60, 65, 70, 75, 85, 85, 94, 100, 107, 110, 112, 126, 130, 148, 167, 176, 181, 196, 207, 212, 234, 237, 250, 252, 289, 300, 303, 317, 323, 326, 350, 357, 359, 373, 400, 440, 483, 497, 618, 622, 660, 691, 705, 722, 761, 770], "q = (1/2, 0, 1/2)": [33, 38, 39, 44, 46, 50, 54, 54, 64, 69, 75, 75, 83, 87, 91, 95, 107, 116, 128, 134, 151, 165, 171, 191, 199, 211, 215, 226, 227, 230, 238, 240, 265, 283, 300, 318, 338, 342, 344, 356, 391, 396, 409, 414, 484, 486, 643, 650, 663, 681, 691, 701, 754, 757], "q = (1/2, 1/2, 1/2)": [37, 37, 41, 41, 48, 48, 53, 53, 60, 60, 78, 78, 88, 88, 97, 97, 110, 110, 130, 130, 161, 161, 189, 189, 196, 196, 218, 218, 227, 227, 235, 235, 279, 279, 313, 313, 339, 339, 348, 348, 397, 397, 408, 408, 485, 485, 646, 646, 673, 673, 695, 695, 756, 756], "q = (1/2, 1/2, 0)": [37, 37, 42, 42, 44, 44, 55, 55, 69, 69, 71, 71, 81, 81, 100, 100, 108, 108, 119, 119, 145, 145, 171, 171, 187, 187, 207, 207, 237, 237, 245, 245, 300, 300, 315, 315, 324, 324, 353, 353, 362, 362, 421, 421, 488, 488, 620, 620, 685, 685, 706, 706, 766, 766]}, "dispersion_cm-1": {"(ζ, 0, 0)": {"ζ = 0": [0, 0, 0, 29, 40, 49, 53, 54, 68, 72, 74, 76, 81, 81, 88, 99, 110, 113, 124, 127, 143, 148, 167, 176, 184, 186, 195, 218, 223, 231, 236, 247, 282, 290, 298, 320, 338, 344, 346, 361, 383, 389, 396, 413, 471, 526, 617, 619, 645, 664, 719, 747, 757, 776], "ζ = 1/4*": [26, 28, 34, 39, 40, 44, 49, 56, 66, 67, 72, 76, 81, 85, 95, 96, 109, 112, 118, 127, 135, 149, 172, 174, 181, 195, 202, 219, 221, 232, 245, 248, 289, 293, 310, 315, 329, 334, 348, 354, 368, 380, 398, 434, 478, 508, 618, 620, 659, 671, 719, 729, 759, 772], "ζ = 1/2": [33, 36, 41, 44, 47, 49, 51, 59, 60, 65, 70, 75, 85, 85, 94, 100, 107, 110, 112, 126, 130, 148, 167, 176, 181, 196, 207, 212, 234, 237, 250, 252, 289, 300, 303, 317, 323, 326, 350, 357, 359, 373, 400, 440, 483, 497, 618, 622, 660, 691, 705, 722, 761, 770]}, "(0, ζ, 0)": {"ζ = 0": [0, 0, 0, 30, 40, 49, 53, 54, 64, 71, 73, 78, 81, 81, 89, 97, 112, 116, 124, 127, 132, 151, 162, 170, 176, 187, 199, 205, 220, 234, 244, 252, 282, 290, 298, 319, 338, 339, 346, 359, 377, 385, 397, 409, 505, 517, 617, 618, 638, 646, 747, 749, 759, 767], "ζ = 1/4*": [12, 15, 18, 28, 38, 48, 51, 54, 65, 72, 73, 77, 81, 81, 90, 95, 116, 117, 125, 126, 134, 150, 163, 167, 176, 187, 203, 207, 218, 230, 244, 250, 284, 289, 302, 317, 338, 339, 348, 357, 378, 384, 398, 407, 507, 516, 617, 618, 639, 645, 747, 748, 761, 766], "ζ = 1/2": [21, 21, 26, 26, 39, 39, 52, 52, 68, 68, 76, 76, 80, 80, 92, 92, 118, 118, 125, 125, 142, 142, 164, 164, 181, 181, 210, 210, 220, 220, 246, 246, 287, 287, 310, 310, 338, 338, 352, 352, 381, 381, 403, 403, 512, 512, 618, 618, 642, 642, 747, 747, 764, 764]}, "(0, 0, ζ)": {"ζ = 0": [0, 0, 0, 29, 40, 50, 53, 54, 66, 72, 73, 76, 81, 81, 88, 101, 110, 112, 124, 127, 148, 161, 163, 167, 186, 191, 195, 218, 222, 231, 235, 254, 282, 292, 298, 321, 338, 342, 346, 368, 379, 383, 396, 410, 471, 518, 617, 634, 645, 664, 717, 747, 757, 768], "ζ = 1/4*": [23, 26, 32, 41, 43, 46, 51, 59, 66, 69, 72, 78, 82, 86, 92, 98, 109, 116, 129, 133, 163, 165, 171, 182, 194, 199, 210, 214, 224, 232, 245, 253, 280, 288, 310, 314, 327, 335, 344, 362, 379, 381, 395, 414, 470, 512, 624, 637, 656, 663, 720, 728, 755, 765], "ζ = 1/2": [26, 36, 44, 47, 47, 47, 55, 56, 64, 69, 71, 78, 80, 90, 97, 102, 109, 110, 120, 136, 163, 178, 182, 187, 203, 208, 219, 230, 232, 243, 252, 256, 274, 280, 306, 309, 312, 332, 353, 355, 369, 380, 398, 418, 469, 512, 624, 637, 658, 687, 695, 729, 752, 763]}}, "density_of_states": {"bin_width_cm-1": 40, "percent_of_modes": [6, 17, 11, 6, 8, 9, 4, 7, 7, 4, 3, 1, 3, 0, 0, 3, 4, 3, 3, 2]}, "mean_frequency_cm-1": 270, "mean_frequency_by_element_cm-1": {"Pb": 84, "Ti": 371, "O": 361}, "debye_temperature_of_the_mean_frequency_K": 517, "widest_gap_cm-1": 91, "branch_groups": [{"branches": 32, "range_cm-1": [0, 258], "kinetic_energy_percent": {"Pb": 55, "O": 36}}, {"branches": 12, "range_cm-1": [265, 440], "kinetic_energy_percent": {"O": 88}}, {"branches": 2, "range_cm-1": [469, 526], "kinetic_energy_percent": {"O": 94}}, {"branches": 8, "range_cm-1": [617, 777], "kinetic_energy_percent": {"O": 75, "Ti": 25}}], "zero_point_energy_meV_per_atom": 50.1, "vibrational_free_energy_meV_per_atom": {"50 K": 49, "100 K": 45, "200 K": 27, "298 K": 0, "600 K": -121, "1000 K": -339}, "vibrational_entropy_J_per_K_mol_atoms": {"50 K": 5.1, "100 K": 11.8, "200 K": 22.3, "298 K": 30.1, "600 K": 45.8, "1000 K": 58.1}, "isochoric_heat_capacity_J_per_K_mol_atoms": {"50 K": 7.1, "100 K": 12.3, "200 K": 18.0, "298 K": 20.8, "600 K": 23.6, "1000 K": 24.4}, "isochoric_specific_heat_at_298_K_J_per_g_K": 0.25, "mean_on_site_force_constant_N_per_m": {"Pb": 133, "Ti": 536, "O": 160}, "rms_displacement_along_one_axis_at_298_K_Å": {"Pb": 0.113, "Ti": 0.093, "O": 0.127}, "rms_displacement_along_one_axis_at_0_K_Å": {"Pb": 0.037, "Ti": 0.041, "O": 0.066}, "rms_displacement_by_axis_at_298_K_Å": {"Pb": {"a": 0.112, "b": 0.108, "c": 0.119}, "Ti": {"a": 0.088, "b": 0.103, "c": 0.086}, "O": {"a": 0.118, "b": 0.135, "c": 0.127}}}, "ground_state": {"method": "r²SCAN", "program": "dft", "energy_above_hull_meV_per_atom": 32, "magnetic_order": "none"}, "notes_on_the_results": {"notes": ["For the interpolation, each force constant, apart from the dipoles' part, which is summed by Ewald's method, is shared among its pair's periodic images, with weights that fall as the seventh power of their distance, and the shares are then adjusted to meet Born and Huang's conditions of rotational invariance and zero stress. That leaves the modes at the superlattice's own wavevectors as they were calculated.", "The zone's boundary is listed only where a wave doubles the cell. The softest mode there has 84% of its kinetic energy on Pb and 10% on O, and moves the atoms mostly along c.", "The dispersion's lines are in the reciprocal axes of the conventional cell, and run from Γ up to the wave that doubles the primitive cell. A point with * is interpolated, which is least sure for the lowest branches, and can make a real mode imaginary, or an imaginary one real. At ζ = 0 the longitudinal modes have their shift for that direction."]}, "run_times": {"this_property": ["r²SCAN single point (18 atoms, 64 k-points): 42 s on 4 vCPUs (AMD EPYC).", "r²SCAN single point, 243 runs: from 8 s (18 atoms, 64 k-points) to 39 s (36 atoms, 32 k-points) on 16 vCPUs, summing to 1.7 h.", "r²SCAN DFPT permittivity and Born charges with their ground state (18 atoms, 36 k-points, further k-points of its own for the field's response): 4 s on one H100 GPU.", "phonopy, phonon spectrum and thermal properties from given force constants (18 atoms): 11 s on 4 vCPUs (Intel Xeon).", "phonopy, phonon spectrum and thermal properties from given force constants (18 atoms): 22 s on 1 vCPU (Intel Xeon).", "phonopy, phonon density of states from given force constants (18 atoms): 6 s on 1 vCPU (Intel Xeon).", "phonopy, phonon dispersion from given force constants (18 atoms): 1 s on 1 vCPU (Intel Xeon).", "Together these used 27 vCPU-hours and 4 s of an H100."]}}